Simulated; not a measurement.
{"formula": "Ba4PdAu", "space_group": "P4/mmm", "property": "electric field gradients and quadrupole couplings", "method": {"name": "r²SCAN", "program": "our DFT code", "known_error": "These runs use's own PAW data, which differ from the ground state's."}, "notes": ["The gradients are for atoms at rest. Vzz is the tensor's principal value of largest size. A coupling is the size of eQVzz/h, for the isotope's tabulated quadrupole moment Q (Stone, IAEA, INDC(NDS)-0833, 2021).", "Spin–orbit coupling is left out, which can move the gradients at and beside Au. In our tests it moved some heavy elements' by next to nothing, and Bi's in Bi₂Se₃ by over half."], "caution": "Some of these results are doubtful; see the notes after them.", "structure": {"cell": {"a": 5.549, "c": 7.833}, "sites": [["Ba", "4i", 0, 0.5, 0.2454], ["Pd", "1a", 0, 0, 0], ["Au", "1d", 0.5, 0.5, 0.5]], "relaxed_in": "r²SCAN", "starting_structure": "a calculated one from the Alexandria database"}, "values": {"sites": {"Ba": {"Vzz_1e21_V_per_m2": -0.12, "asymmetry": 0.23, "isotope": "137Ba", "quadrupole_coupling_size_MHz": 0.713, "highest_NQR_line_MHz": 0.36}, "Pd": {"Vzz_1e21_V_per_m2": -0.86, "asymmetry": 0.0, "isotope": "105Pd", "quadrupole_coupling_size_MHz": 13.8, "highest_NQR_line_MHz": 4.13}, "Au": {"Vzz_1e21_V_per_m2": 3.1, "asymmetry": 0.0, "Vzz_axis": "along c", "isotope": "197Au", "quadrupole_coupling_size_MHz": 41.0, "highest_NQR_line_MHz": 20.5}}}, "ground_state": {"method": "r²SCAN", "program": "our DFT code", "energy_above_hull_meV_per_atom": 31, "magnetic_order": "none"}, "notes_on_the_results": {"notes": ["By Löwdin's projections in our DFT code, Au's d orbitals hold 9.68 electrons, and dxy + dx²−y² − (dxz + dyz)/2 − dz² is 0.00, with z along the axis of Vzz. These counts move charge from anions to cations, so they compare only between sites with like neighbours, and to about 0.03 electron. A positive imbalance makes Vzz more positive, but uneven p orbitals, which aren't counted, often outweigh it.", "The gradient at Pd is what is left of large parts that cancel. In our repeats of gradients over 0.3 × 10²¹ V/m² that passed our other checks, our DFT code's and VASP's sizes differed by over a quarter at 3 of 36 sites of Pd.", "The gradient at Au is less sure than the known error says. Those of linear gold(I) were 11 to 38% too small, and those of square-planar gold(III) up to 1.9 mm/s off, most of all where the measured one is near zero.", "At Ba and Pd, a coarser mesh of k-points may change the gradient by up to a quarter, or by 0.04 × 10²¹ V/m² where it is small.", "The remaining notes are on the crystal's structure and ground state.", "Another structure of this formula, one from Alexandria in space group C2/c, lies 7 meV per atom below the crystal."]}, "run_times": {"this_property": ["Our DFT code, r²SCAN single point with electric field gradients (6 atoms, 1,694 k-points): 54 s on 4 vCPUs (Intel Xeon).", "Our DFT code, r²SCAN single point with electric field gradients on a coarser k-mesh as a check (6 atoms, 768 k-points): 24 s on 4 vCPUs (Intel Xeon).", "Our DFT code, r²SCAN single point (6 atoms, 392 k-points): 26 s on 4 vCPUs (Intel Xeon).", "Together these used 6.9 vCPU-minutes."]}}